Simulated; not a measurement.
{"formula": "Fe2MnGa", "space_group": "Fm-3m", "property": "relaxed structure and ground state", "method": {"name": "revPBE+D3", "program": "dft", "in_general": "The crystal is relaxed with density functional theory in a plane-wave PAW code, using revPBE+D3, with spin. That is revPBE, a GGA functional, with the D3(BJ) correction for dispersion forces. DFT starts from a learned potential's guess (PET-MAD or PET-OMat) where that lies near the starting structure, and from the starting structure too where the guess goes far. A few collinear magnetic orders are tried wherever a moment survives, and the relaxation keeps the starting symmetry unless such an order lowers it. All this is at 0 K, for perfectly ordered crystals, without zero-point energy, spin–orbit coupling or a Hubbard U."}, "values": {"volume_Å3_per_atom": 11.15, "density_g_per_cm3": 8.8, "formation_energy_eV_per_atom": -0.149, "band_gap_eV": 0.0, "magnetic_order": "antiferromagnetic", "net_spin_moment_μB_per_formula_unit": 0.0, "largest_atomic_spin_moment_μB": 2.24}, "structure": {"cell": {"a": 5.629}, "sites": [["Fe", "8c", 0.25, 0.25, 0.25], ["Mn", "4a", 0, 0, 0], ["Ga", "4b", 0.5, 0.5, 0.5]], "relaxed_in": "revPBE+D3", "starting_structure": "a calculated one from the Materials Project", "before_relaxation": {"space_group": "Fm-3m", "cell": {"a": 5.693}, "sites": [["Fe", "8c", 0.25, 0.25, 0.25], ["Mn", "4a", 0, 0, 0], ["Ga", "4b", 0.5, 0.5, 0.5]]}}, "notes_on_the_results": {"notes": ["Relaxed Fe₂MnGa: space group Fm-3m, 4 atoms in the primitive cell, 11.15 Å³ per atom, 8.80 g/cm³", "Neighbours: Fe has 4 Mn at 2.44 Å, 4 Ga at 2.44 Å and 6 Fe at 2.81 Å. Mn has 8 Fe at 2.44 Å and 6 Ga at 2.81 Å. Ga has 8 Fe at 2.44 Å and 6 Mn at 2.81 Å. The shortest Mn–Mn distance is 3.98 Å and Ga–Ga 3.98 Å.", "Formation energy: −0.149 eV per atom, from ferromagnetic bcc Fe (space group Im-3m), antiferromagnetic γ-Mn (space group I4/mmm, not its usual form) and α-Ga (space group Cmce).", "Magnetism: antiferromagnetic, with no net moment. Spins are opposed in 2/3 of the Mn–Mn pairs at 3.98 Å and in none at 5.63 Å. The spins form alternating (100) layers, 2.8 Å apart. The moments within atomic spheres, whose radii are about 0.4 of each atom's shortest bond and so grow with it, are Mn ±2.24 μB.", "This is the lowest state found from 13 collinear starts. On the structure relaxed from parallel spins, rougher runs with fewer k-points give the states these energies in meV per Mn, by the share of Mn–Mn pairs that are opposed: this order (2/3 at 3.98 Å), −24; half at 3.98 Å, −22; parallel, 0; no moments, +715. With the full k-points, and relaxed only where that promised a gain, this state lies 23 meV per Mn below parallel spins. Relaxing this order promised next to no gain, so its structure is the one to which the parallel start relaxed.", "Band gap (revPBE+D3): none, as the valence and conduction bands overlap, by at least 0.17 eV. The density of states at the Fermi level, averaged over about 0.1 eV, is 0.19 per eV per atom."]}, "run_times": {"this_calculation": ["The learned potential PET-OMat, first guess at the structure, which DFT may not use (4 atoms): 9 s on 4 vCPUs (AMD EPYC).", "revPBE+D3 single point, 16 runs: from 3 s (4 atoms, 9×9×9 k-mesh, light settings) to 9 s (8 atoms, 512 k-points, spin-polarised, light settings) on 4 vCPUs (AMD EPYC), summing to 87 s.", "revPBE+D3 single point (8 atoms, 2,744 k-points, spin-polarised): 9 s on 16 vCPUs (AMD EPYC).", "revPBE+D3 relaxation, 5 runs (4 atoms, spin-polarised): from 6 s (9×9×9 k-mesh, 5 steps) to 16 s (17×17×17 k-mesh, 4 steps) on 4 vCPUs (AMD EPYC), summing to 54 s.", "revPBE+D3 single point with band energies, 4 runs (8 atoms, 2,744 k-points, spin-polarised): from 8 s (bands at 12 k-points) to 28 s (bands at 356 k-points) on 16 vCPUs (AMD EPYC), summing to 65 s.", "s-dftd3, D3 dispersion energies at several volumes (4 atoms): 1 s on 4 vCPUs (Intel Xeon).", "Together these used 30 vCPU-minutes."]}}